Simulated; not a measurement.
{"formula": "ScZr2NiAu2Al3", "space_group": "Amm2", "property": "Bader charges", "method": {"name": "r²SCAN, with Bader's analysis of the density", "program": "our DFT code", "known_error": "In our tests on over 100 crystals, our DFT code's and VASP's mean charges of an element differed by 0.01 e in the median, and by about 0.3 e at most, in perchlorates, where our DFT code's match a calculation with all the electrons."}, "notes": ["Sites are numbered by element in the order of the structure's list, and are given only where an element's atoms differ by 0.05 e or more.", "A Bader charge is not an oxidation state: in a salt it's usually smaller, and in an alloy it also counts how the atoms share the space.", "Our own script averages the atoms' charges, and gives any maximum of the density on a bond between two like atoms of a non-metal or metalloid to those atoms.", "Electrons between the atoms, as in an electride, count as an atom's unless the density has a maximum there.", "The values leave out spin–orbit coupling."], "values": {"mean_charges_e": {"Sc": 1.63, "Zr": 1.62, "Ni": -2.93, "Au": -2.76, "Al": 1.2}, "charges_of_unlike_sites_e": {"Al1": 1.26, "Al2": 1.17}, "mean_basin_volumes_Å3": {"Sc": 11.0, "Zr": 14.6, "Ni": 25.5, "Au": 30.5, "Al": 10.5}}, "structure": {"cell": {"a": 4.019, "b": 11.595, "c": 6.8}, "sites": [["Sc", "2a", 0, 0, 0], ["Zr", "4d", 0, 0.2003, 0.4004], ["Ni", "2a", 0, 0, 0.5992], ["Au", "4e", 0.5, 0.165, 0.101], ["Al", "2b", 0.5, 0, 0.3677], ["Al", "4e", 0.5, 0.1182, 0.7185]], "relaxed_in": "r²SCAN", "starting_structure": "a calculated one from the Open Quantum Materials Database"}, "ground_state": {"method": "r²SCAN", "program": "our DFT code", "energy_above_hull_meV_per_atom": 5, "magnetic_order": "none"}, "run_times": {"this_property": ["Our DFT code, r²SCAN single point with Bader charges (9 atoms, 540 k-points): 58 s on 4 vCPUs (AMD EPYC)."]}}